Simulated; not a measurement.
{"fragment": "H", "formula": "H", "covered_by": "CO*, 12 in the cell, or 10.7 a nm²", "face": "Mo(110)", "about": "Part of a network of reactions for the thermal atomic layer deposition of Mo on itself. The slab was cut from the crystal at rev-vdW-DF2's lattice (a = 3.149 Å), and is 6.7 Å thick, with its lowest 50% of atoms held. In rev-vdW-DF2's tests of this slab with Cl, CO and an adatom, a finer k-mesh than the energies' moved an energy of adsorption by up to 0.03 eV (1.5%), a wider cell (where the site was the same) by 0.02 eV (0.8%), and more held layers by 0.02 eV (0.9%), where the percentages are of those energies' mean size. ", "method": "Plane-wave PAW DFT in our DFT code. rev-vdW-DF2 made the structures and vibrations, from starts that learned potentials proposed, and r²SCAN+rVV10, optB88-vdW and RPBE are single points on those structures. optB88-vdW is close kin to rev-vdW-DF2, so their agreement shows little. RPBE has no dispersion, so it binds large fragments too weakly, to the slab and to each other. A star marks what is adsorbed. Energies are electronic, with no zero-point energy unless they say so. PET-MAD ran with D3 dispersion. The slab is Mo64, with its lowest 32 atoms held, in a cell of 1.12 nm² by 22.5 Å, with a dipole correction. Its k-mesh is 2×2 shifted for structures and 3×3 for energies, which are extrapolated from a Gaussian smearing of 0.2 eV. Each energy had a search for lower electronic states. rev-vdW-DF2's also tested for a magnet, and the other methods have spin only where it found one. In a bond or a structure the slab's atoms are marked (s) and the layer's (l), and z is from the slab's highest atom under the layer alone. Atoms count as bonded within 1.22 times the sum of their covalent radii plus 0.1 Å, and hollows of different stacking aren't told apart. Wavenumbers are with the slab held still, so by the reduced mass the stretch of a bond to one of its atoms is too low, by up to about half where that atom is much the lighter. The layer is held still too, so the stretch of a heavy atom's bond to one of its light atoms can be several times too low. The layer's copies are spectators, and whatever the equation names is added to them. Every structure has that same count, which stay whole on the slab but are arranged anew, and its energy is taken against the layer alone, as its own search arranged it, which needn't be the lowest way. What is added can squeeze the spectators into the rest of a small cell, which can cost more than on a wide face at this coverage. Only a metal atom that is added, bare or in a complex, may bond to spectators, and not if one of its ligands is their like. Any other bond to one counts as another species, and so as another step. Whether such a layer would form, or last at a process's temperature, isn't tested here.", "the_layer_alone_in_rev-vdW-DF2": {"copies_by_their_bonds": {"C to 1 Mo": 8, "C to 3 Mo": 4}}, "known_errors": ["Against 9 binding energies of H, O and small molecules on Ru, Rh and Ir, derived from measurements, the mean absolute error was 0.33 eV (29% of the mean size) in rev-vdW-DF2, 0.49 (43%) in r²SCAN+rVV10, 0.33 (29%) in optB88-vdW and 0.29 (25%) in RPBE. In rev-vdW-DF2, all of them were too strong. RPBE's error is mostly that of NH₃ and two alkanes, which it binds too weakly or not at all. In rev-vdW-DF2, 7 differences between them of over 0.2 eV (0.61 on average) were 25% off, and 100% had the right sign. So rev-vdW-DF2 missed our pass mark (0.2 eV and 25%, with differences under 50% off and 85% right in sign). Trends between faces are barely tested. No measured case had a halogen, a precursor or a large ligand, or was on Mo or a compound.", "That check is of clean faces. Among spectators only two values were checked, water's binding among O on Ru and CO's barrier to burning among O on Rh (with 0.44 of a layer, against the measured 0.5), and the mean absolute error was 0.18 eV (20% of the mean size) in rev-vdW-DF2, 0.33 (37%) in r²SCAN+rVV10, 0.18 (21%) in optB88-vdW and 0.27 (30%) in RPBE. These are too few for a pass.", "A lower arrangement may exist. A fragment that is no step's reactant has seldom had such a start.", "Of 161 random states and tops on covered faces, a search twice as long from another seed found one lower by over 0.1 eV for 29 (18%), by 1.12 eV at most, and only a higher one for 25. It found one for 1 of the 2 that had none.", "In 14 random cases with no spin in the narrower cells, VASP's r²SCAN+rVV10 gave the saddles' heights over their two ends within 0.008 eV of this program's on average (1.0% of their mean size), and 0.04 eV at worst."], "search": "The learned potential PET-MAD relaxed 72 starts, and then 32 changes to the lowest. Some were set aside, as it bonded to a spectator (4 starts). Another learned potential relaxed the lowest again. DFT relaxed 5 of the proposed structures.", "reaction": "0.5 H2(g) → H*", "its_energy_eV": {"covered": {"rev-vdW-DF2": -0.52, "r²SCAN+rVV10": -0.65, "optB88-vdW": -0.44, "RPBE": -0.29, "range": "0.36 eV, 76% of their mean size (0.21 eV without RPBE)", "signs": "agree"}, "clean": {"rev-vdW-DF2": -0.7, "r²SCAN+rVV10": -0.81, "optB88-vdW": -0.67, "RPBE": -0.58}}, "rise_from_the_clean_face_eV": {"rev-vdW-DF2": 0.18, "r²SCAN+rVV10": 0.16, "optB88-vdW": 0.23, "RPBE": 0.29, "range": "0.13 eV, 60% of their mean size (0.07 eV without RPBE)", "signs": "agree"}, "in_rev-vdW-DF2": {"bonded": "H to 3 Mo", "bonded_on_the_clean_face": "H to 3 Mo", "bonds_to_the_slab_Å": {"H1–Mo(s)": [1.9, 1.98, 1.98]}, "bader_charge_e": -0.37, "work_function_eV": {"the_layer_alone": 6.63, "with_it": 6.63}, "wavenumbers_cm-1": "885 900 1271", "to_the_nearest_spectators_Å": ["H1–C(l) 2.33", "H1–C(l) 2.34", "H1–C(l) 3.11"], "structure_Å": "H1 0.00 0.00 0.96; Mo(s) -1.47 -0.90 -0.01; Mo(s) 0.36 1.69 -0.01; Mo(s) 1.27 -0.90 -0.12; C(l) 0.09 2.10 1.97; C(l) -1.95 -0.79 1.97; C(l) 1.21 -2.79 1.62"}, "run_times": ["a search for a fragment's layers with the learned potential PET-MAD (104 atoms): 2,762 s on 16 vCPUs (AMD EPYC).", "anneals by molecular dynamics, and relaxations with a learned potential, and not DFT (88 atoms): 91 s on one shared H100.", "relaxations with a learned potential, and not DFT, 2 runs (88 to 89 atoms): 1 to 2 s each on one shared H100.", "rev-vdW-DF2 relaxation of a slab in our DFT code, 9 runs (88 to 89 atoms): 81 to 351 s each on 16 vCPUs (AMD EPYC, Intel Xeon).", "rev-vdW-DF2 single point on a slab in our DFT code, with a search for lower electronic states, 3 runs (88 to 89 atoms): 35 to 540 s each on 16 vCPUs (AMD EPYC, Intel Xeon).", "a search for a fragment's poses with the learned potential PET-MAD (65 atoms): 28 s on 16 vCPUs (AMD EPYC).", "a search for a fragment's poses among spectators with the learned potential PET-MAD (89 atoms): 254 s on 16 vCPUs (Intel Xeon).", "r²SCAN+rVV10 single point on a slab in our DFT code, with a search for lower electronic states, 2 runs (88 to 89 atoms): 129 to 259 s each on 16 vCPUs (AMD EPYC, Intel Xeon).", "optB88-vdW single point on a slab in our DFT code, with a search for lower electronic states, 2 runs (88 to 89 atoms): 48 to 55 s each on 16 vCPUs (AMD EPYC).", "RPBE single point on a slab in our DFT code, with a search for lower electronic states, 2 runs (88 to 89 atoms): 42 to 47 s each on 16 vCPUs (AMD EPYC).", "rev-vdW-DF2 force constants of an adsorbate by finite differences in our DFT code (89 atoms): 81 s on 16 vCPUs (AMD EPYC)."]}